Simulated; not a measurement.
{"material": "amorphous Hf₉₀Ba₁₀ oxide", "nominal_atomic_percent": {"Ba": 3.45, "Hf": 31.03, "O": 65.52}, "how_its_cells_were_made": "The learned potential PET-MAD-S 1.6 cooled 6 melts of about 100 atoms (starting temperature 4200 to 4400 K) at 93 to 98 K/ps, with its pressure corrected to DFT's, to 45% of their starting temperature, and then to 300 K in a few ps. VASP, in r²SCAN+rVV10 without spin, then relaxed each glass's atoms and volume at 0 K. Springs kept the hot anions from pairing. So fast a quench leaves more disorder than a real glass has, and the composition may really crystallise or unmix.", "cells": 6, "density": {"method": "The volume that VASP's r²SCAN+rVV10 gave after the learned potential's quench.", "known_error": "It was 4% from the measured density (root mean square) in 45 oxide glasses and dense films.", "g_per_cm3": 8.84}, "thermal_conductivity": {"method": "Calculated by the harmonic theory of Allen and Feldman, in r²SCAN+rVV10 without spin, by our plane-wave PAW DFT code. That relaxed each cell's atoms again at its volume, to 0.003 eV/Å, and found its force constants by perturbation theory, at 500 eV and Γ. They were interpolated to 4×4×4 wavevectors, with the long-ranged forces of the Born charges. A mode's diffusivity sums its couplings to the others by the heat flux, and we gave that sum's delta function a Gaussian's standard deviation of 1.1 meV, which is four spacings of the lower half of the modes. The modes have Bose–Einstein statistics, and the structure is frozen at every temperature. Anharmonicity, the long free paths of sound waves, any electrons' heat and a film's interfaces are left out.", "known_error": "It usually reads low, and it failed its check on films. For about 55 bulk oxide glasses at room temperature, it gave a median 0.8 of the measured value, and 0.65 to 1.1 for eight in ten. About a quarter of those were measured as diffusivities, which we multiplied by our own heat capacities. For 19 oxide and nitride films the median was 0.8 too, but that range was 0.5 to 1.6, and it predicted the changes between one laboratory's films no better than assuming none. In–Zn and In–Ga–Zn oxides read 0.45 to 0.75, and no oxide of Hf or Zr could be checked. Other temperatures are nearly unchecked, and the cold values can be much lower still, as Si₃N₄'s was at 100 K.", "numerical_tests": "In tests on three to fourteen oxide cells each, other k-points, a higher cutoff or HSE06 moved the value at 300 K by under 2%. Twice the atoms moved Al₂O₃'s by 2%, and SiO₂'s by −1 ± 8%. VASP's force constants, with our own sum, agreed within 3% in two cells.", "cautions": ["Some of these results are doubtful; see the notes after them."], "at_300_k_w_per_m_k": 0.77, "its_standard_error_over_the_cells": 0.02, "by_cell_at_300_k_w_per_m_k": {"1": 0.768, "2": 0.738, "3": 0.765, "4": 0.718, "5": 0.859, "6": 0.769}, "thermal_diffusivity_at_300_k_mm2_per_s": 0.321, "by_temperature_w_per_m_k": {"100 K": 0.394, "150 K": 0.532, "200 K": 0.638, "250 K": 0.714, "300 K": 0.77, "400 K": 0.838, "500 K": 0.877, "600 K": 0.9}, "notes_on_the_results": {"cautions": ["In cells 2 and 4, some interpolated modes away from Γ are imaginary, and are left out."]}}, "minimum_thermal_conductivity": {"method": "Cahill and Pohl's formula, for comparison, with the speeds of sound from Voigt's averages of VASP's r²SCAN+rVV10 elastic constants. For those a learned potential proposed how the ions follow a strain.", "known_error": "For about 75 oxides and nitrides, the value at 300 K was a median 1.0 times the measured one, and 0.7 to 1.6 for eight in ten. Such cells' Young's moduli average about a fifth under the measured ones, so the speeds are probably a tenth low.", "longitudinal_and_transverse_speeds_km_per_s": [4.51, 2.34], "at_300_k_w_per_m_k": 0.83, "at_high_temperature_w_per_m_k": 0.91}, "thermodynamics": {"method": "Our harmonic sums over the same r²SCAN+rVV10 modes of our DFT code, at constant volume.", "known_error": "They weren't checked against measurements. They leave out anharmonicity, expansion, the glass transition and the configurational entropy.", "heat_capacity_j_per_g_k": {"100 K": 0.121, "150 K": 0.174, "200 K": 0.217, "250 K": 0.248, "300 K": 0.271, "400 K": 0.301, "500 K": 0.317, "600 K": 0.327}, "vibrational_entropy_at_300_k_j_per_k_and_mole_of_atoms": 21.5, "zero_point_energy_mev_per_atom": 65.2}, "vibrations": {"method": "Our sums over the same harmonic r²SCAN+rVV10 modes and Allen–Feldman diffusivities of our DFT code, with the cells pooled. A participation ratio is 1 where all atoms share a mode's energy equally.", "known_error": "They weren't checked against measurements. In four cells of various glasses, VASP's wavenumbers agreed within about 5 cm⁻¹ (root mean square). So small a cell describes the lowest band poorly, and overstates a localised mode's participation ratio.", "columns": ["per cent of the modes", "their mean diffusivity in mm²/s", "per cent of the conductivity at 300 K", "their mean participation ratio at Γ", "per cent of the infrared intensity at Γ, by the Born charges of every cell"], "by_wavenumber_per_cm": {"0 to 50": [2.5, 0.682, 6.9, 0.16, 0.2], "50 to 100": [9.7, 0.437, 17.0, 0.23, 0.8], "100 to 150": [10.9, 0.366, 15.7, 0.27, 1.6], "150 to 200": [9.2, 0.31, 10.9, 0.32, 3.1], "200 to 250": [7.8, 0.236, 6.8, 0.33, 5.3], "250 to 300": [6.4, 0.239, 5.4, 0.31, 10.7], "300 to 350": [6.3, 0.284, 5.9, 0.31, 16.2], "350 to 400": [6.6, 0.305, 6.3, 0.31, 13.1], "400 to 450": [6.9, 0.301, 6.1, 0.31, 14.0], "450 to 500": [6.8, 0.298, 5.4, 0.3, 9.8], "500 to 550": [6.4, 0.274, 4.3, 0.28, 8.9], "550 to 600": [5.7, 0.267, 3.4, 0.27, 5.8], "600 to 650": [4.2, 0.258, 2.2, 0.26, 4.4], "650 to 700": [3.1, 0.3, 1.7, 0.27, 1.7], "700 to 750": [3.2, 0.244, 1.3, 0.23, 1.7], "750 to 800": [2.9, 0.17, 0.7, 0.15, 1.4], "800 to 850": [1.2, 0.086, 0.1, 0.08, 0.9], "850 to 900": [0.3, 0.02, 0.0, 0.02, 0.3]}}, "dielectric_response": {"method": "Perturbation theory in r²SCAN+rVV10 by our DFT code, on a shifted 2×2×2 mesh, with the ions' part from the harmonic modes at Γ. One soft mode can dominate that part in a cell, so these are medians over every cell.", "known_error": "These weren't themselves checked against measurements. In 356 oxide cells both constants were a median 2% above those of a method in VASP, whose static constant erred by about 25% against measured oxides. That one was 1.6 to 1.8 times too high for five of nine films with much La or Zr, and only 0.4 to 0.6 of the four highest measured constants, those of Nb₂O₅, SrTa₂O₆, LaLuO₃ and a bismuth borate.", "electronic_dielectric_constant": 4.15, "static_dielectric_constant": 18.9, "mean_born_charges_e": {"Ba": 2.86, "Hf": 4.88, "O": -2.46}}, "run_times": ["r²SCAN+rVV10 relaxation, perturbation theory with a field and Allen–Feldman sums in our DFT code, 6 runs (99 to 101 atoms): 705 to 899 s each on 16 vCPUs (AMD EPYC)."]}